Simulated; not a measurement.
{"title": "Later ligand exchange, on hydroxylated anatase TiO₂(001), with 4.7 terminal OH per nm²: first TiCp(NMe₂)₃ binds at O–H and loses NMe₂ as HNMe₂; and in this step the grafted group loses NMe₂ as HNMe₂ to another O–H", "sort": "later ligand exchange", "process": "Steps of this sort occur in a precursor's half-cycle of atomic layer deposition. These molecules and this surface are one of many combinations that were calculated for comparison, and need not be a working process.", "equation": "O–H* + O–Ti(C₅H₅)(NMe₂)₂* → (O)₂Ti(C₅H₅)(NMe₂)* + HNMe₂", "notation": "A star marks what is bound to the surface. The atoms before a grafted atom count the surface's hydrogens that its ligands have taken, and it may be bonded to more. Cp is cyclopentadienyl and NMe₂ is dimethylamido.", "surface": "hydroxylated anatase TiO₂(001), with 4.7 terminal OH per nm², carrying the product of O–H* + TiCp(NMe₂)₃ → O–Ti(C₅H₅)(NMe₂)₂* + HNMe₂. Its Ti atom is bonded to one O of the face's own", "molecules": ["TiCp(NMe₂)₃, (cyclopentadienyl)tris(dimethylamido)titanium", "HNMe₂, dimethylamine"], "series": [{"series": "on several surfaces: first TiCp(NMe₂)₃ binds at X–H and loses NMe₂ as HNMe₂; and in this step the grafted group loses NMe₂ as HNMe₂ to another X–H", "what_changes": "the surface", "here": "hydroxylated anatase TiO₂(001), with 4.7 terminal OH per nm²"}, {"series": "on hydroxylated anatase TiO₂(001), with 4.7 terminal OH per nm²: first a precursor of Ti binds at O–H and loses NMe₂ as HNMe₂; and in this step the grafted group loses NMe₂ as HNMe₂ to another O–H", "what_changes": "the rest of the precursor", "here": "TiCp(NMe₂)₃"}, {"series": "on hydroxylated anatase TiO₂(001), with 4.7 terminal OH per nm²: TiCp(NMe₂)₃ loses one NMe₂ after another, the first as it arrives from the gas", "what_changes": "the number of ligands already lost", "here": 1}], "method": {"slab": "The slab was cut from the bulk crystal, with 4 trilayers, of which the lowest 2 are held. Split water has opened every third row of its Ti–O–Ti bridges, at places that were sought with the learned potential PET-MAD and ranked in r²SCAN+rVV10. Its back has the same ending, which is held too. The cell has r²SCAN+rVV10's own lattice constants. The spacing of the opened rows is this cell's, and the slab leaves out the real clean face's reconstruction. One OH in six gives no hydrogen bond. For this record DFT relaxed all but the 63 held atoms of the slab's 154 (Ti₃₇C₉H₂₈N₂O₇₈), in a periodic cell of 11.33 by 11.33 Å at 90° (1.28 nm²) that is 30 Å high.", "dft": "Plane-wave PAW DFT in our DFT code, with a cutoff of 540 eV (around which the plane waves fade out), a 2×2 mesh of k-points shifted from Γ by 0.5 and 0.5 of a step, Gaussian smearing of 0.01 eV and a dipole correction. Each gas is one molecule in a box, at the same cutoff. Structures were converged on r²SCAN+rVV10's own forces, to 0.03 eV/Å unless a doubt says otherwise, by our optimiser, in which a learned potential only chooses the next point. Each energy is then a single point with a search for lower electronic states, magnetic ones included. The values in HSE06-D3(BJ), rev-vdW-DF2, RPBE and ωB97M-V are such single points on r²SCAN+rVV10's structures, and not those methods' own minima or saddles. RPBE has no dispersion term, so can put a state that dispersion binds, as it does a large adsorbed molecule, far too high.", "search": "Paths were searched with the potential PET-MAD (PET-MAD-S 1.6, learned from r²SCAN without spin), with D3(BJ) added. From 16 choices of reacting atoms it relaxed 224 poses with the bonds half made, tried to climb from 34 of them to saddles, and drove the bonds from 20 other starts, and found 30 paths, repeats included. The choices were of these sorts: at an OH bonded to one Ti, with that group's own hydrogen; at an OH bonded to one Ti, with the proton of a neighbour, an OH bonded to one Ti; at an O atom bonded to three Ti, with the proton of a neighbour, an OH bonded to one Ti; at an O atom bonded to two Ti, with the proton of a neighbour, an OH bonded to one Ti. A second learned potential made 186 further searches for saddles. 7 of the lowest paths were then tried in DFT. The record gives one that runs downhill from the gas if there is one, and otherwise the lowest, preferring those without side reactions. A lower path, or another reaction altogether, may exist.", "zero_point_terms": "They are harmonic, from the vibrations of 13 atoms at and around the reacting bonds, with all the others held. Each is for r²SCAN+rVV10's own states, and needn't suit a method whose value is between others.", "warnings": "The optimiser's points go through the program's interface for dynamics, which can warn of a trajectory's energy whenever the search jumps to an unrelated structure. A real change of electronic state at a given structure shows against its single point, and is then listed as a doubt."}, "known_errors": ["This sort of step missed our check against measurements. Against 4 measured apparent activation energies, of silanes with silica's OH and of water with Al–CH₃, with zero-point terms added, r²SCAN+rVV10 was off by 0.27 eV on average (31% of their mean size), and too low in 2. On the same structures the error was 0.26 eV (30%) in HSE06-D3(BJ), 0.28 eV (33%) in rev-vdW-DF2, 0.48 eV (56%) in RPBE. Of 5 differences over 0.3 eV between those cases, r²SCAN+rVV10 had the right sign in 3, and was off by 0.45 eV (55%) on average. One reference was measured in supercritical CO₂, and one is our slope through two measured rates. No barrier of a metal precursor, or on a nitride, was checked. As a rough test of energies, one molecule's ligand exchanges in r²SCAN+rVV10 released this share of a whole cycle's measured heat, which includes the film's condensation: 72% for Al₂O₃.", "In 97 random steps of this kind, searched with one potential, a second search with twice the tries found a path more than 0.1 eV lower, or one with no barrier, in 16, where barriers averaged 0.9 eV. Three slower ones hadn't ended, and neither search can find a mechanism that wasn't among its routes.", "On our structures, mostly of non-metals, VASP's single points repeated 133 of r²SCAN+rVV10's barriers to 0.008 eV on average (1% of their mean size), and 159 reaction energies to 0.012 eV (1%). A finer k-mesh moved such values by under 0.01 eV on average (under 1%), and by 0.17 eV at most.", "Energies are electronic ones, extrapolated to no smearing, with no zero-point, thermal or entropy terms and no spin–orbit coupling. They hold for this slab and coverage, and the slab's size wasn't varied for this case."], "doubts": ["Some of these results are doubtful; see the notes after them."], "reacting_bonds": {"site_and_mechanism": "at an OH bonded to one Ti, with that group's own hydrogen", "bonds_to_form": ["H123–N138", "Ti126–O115"], "bonds_to_break": ["O115–H123"], "bonds_free_to_break_or_stay": ["Ti126–N138"]}, "outcome": "No saddle was found, and the barrier is unknown. The path that ran downhill began 0.25 eV above the surface before the step, and the way there wasn't calculated.", "values": [{"quantity": "barrier", "definition": "No saddle was found, in r²SCAN+rVV10. The other methods didn't test that.", "eV": null}, {"quantity": "reaction energy", "definition": "The energy of the products apart less that of the surface before the step. It's negative where the step releases energy. The surface after was relaxed from this path's end, and may not be in its lowest form.", "eV": {"r²SCAN+rVV10": 0.11, "HSE06-D3(BJ)": 0.08, "rev-vdW-DF2": 0.09, "RPBE": -0.64, "ωB97M-V": 0.02}, "agreement": "The slab's 4 methods with dispersion agree on the sign, and span 0.09 eV, or 82% of r²SCAN+rVV10's value. RPBE, without dispersion, has the opposite sign to r²SCAN+rVV10.", "zero_point_term_to_add_eV": {"r²SCAN+rVV10": 0.01}}, {"quantity": "reaction energy to the lowest product found", "definition": "The same equation's energy, to the lowest product of a separate search over sites and conformers, which a learned potential proposed and DFT relaxed. No path to that product was calculated. This case's series take this value. Its route or site, before it relaxed: at an OH bonded to one Ti, with that group's own hydrogen. In it O122 is bonded to Ti106 and Ti126; Ti126 is bonded to O122, O116, N138, C129, C128, C127, C130 and C131.", "eV": {"r²SCAN+rVV10": 0.01, "HSE06-D3(BJ)": -0.05, "rev-vdW-DF2": -0.01, "RPBE": -0.86}, "agreement": "The slab's 3 methods with dispersion lie on both sides of zero, and span 0.06 eV."}, {"quantity": "reaction energy before anything leaves", "definition": "The energy of the path's end less that of the surface before the step.", "eV": {"r²SCAN+rVV10": 0.09, "HSE06-D3(BJ)": 0.21, "rev-vdW-DF2": 0.14, "RPBE": 0.32, "ωB97M-V": 0.02}, "agreement": "The slab's 4 methods with dispersion agree on the sign, and span 0.19 eV. RPBE, without dispersion, has the same sign as r²SCAN+rVV10.", "zero_point_term_to_add_eV": {"r²SCAN+rVV10": 0.11}}, {"quantity": "desorption energy of what leaves", "definition": "The energy of the products apart less that of the path's end. It includes the surface's relaxation afterwards, and no barrier to it was searched for.", "eV": {"r²SCAN+rVV10": 0.02, "HSE06-D3(BJ)": -0.13, "rev-vdW-DF2": -0.05, "RPBE": -0.96, "ωB97M-V": 0.0}, "agreement": "The slab's 4 methods with dispersion lie on both sides of zero, and span 0.15 eV.", "zero_point_term_to_add_eV": {"r²SCAN+rVV10": -0.1}}], "states": {"about": "All of these are r²SCAN+rVV10's, unless a key names another method. An atom's number is its place in the cell, and a bonded neighbour is any atom within about 1.3 times the sum of the covalent radii, which at a saddle can be a mere contact. Energies count from the surface before the step, with any arriving gas far away. A slab's gap and edges are those of the whole thin slab at its k-points, surface states and underside included, so they aren't the material's own. Those points omit Γ, so they can overstate even the slab's gap, and serve only to compare states. Where a molecule has no bound empty level, its LUMO is a state of its box. The dipole is the whole cell's, and is positive where its positive end is on top.", "in_order": [{"state": "the surface before the step", "is": "a minimum", "energy_eV": 0.0, "lengths_Å": {"H123–N138": 3.67, "Ti126–O115": 3.82, "O115–H123": 1.03, "Ti126–N138": 1.9}, "bonded_neighbours_Å": {"O115": "H123 1.03, Ti103 1.81", "H123": "O115 1.03", "Ti126": "N138 1.90, N147 1.99, O116 1.91, C130 2.37, C127 2.37, C131 2.37, C129 2.38, C128 2.38", "N138": "C139 1.44, C137 1.45, Ti126 1.90"}, "bader_charges_e": {"O115": -1.19, "H123": 0.61, "Ti126": 2.04, "N138": -1.17}, "gap_eV": {"r²SCAN+rVV10": 1.62, "HSE06-D3(BJ)": 2.52}, "band_edges_from_the_vacuum_eV": {"r²SCAN+rVV10": {"highest_filled": -5.46, "lowest_empty": -3.84}, "HSE06-D3(BJ)": {"highest_filled": -6.02, "lowest_empty": -3.49}}, "dipole_e_Å": 0.76}, {"state": "the path's start", "is": "a minimum", "energy_eV": 0.25, "lengths_Å": {"H123–N138": 1.75, "Ti126–O115": 3.57, "O115–H123": 1.01, "Ti126–N138": 1.96}}, {"state": "the path's end", "is": "a minimum", "energy_eV": 0.09, "lengths_Å": {"H123–N138": 1.02, "Ti126–O115": 2.2, "O115–H123": 1.98, "Ti126–N138": 2.36}, "bonded_neighbours_Å": {"O115": "Ti103 1.77, Ti126 2.20", "H123": "N138 1.02", "Ti126": "O116 1.89, O115 2.20, N147 1.94, N138 2.36, C130 2.36, C129 2.38, C131 2.40, C128 2.40, C127 2.42", "N138": "H123 1.02, C139 1.47, C137 1.48, Ti126 2.36"}, "bader_charges_e": {"O115": -1.16, "H123": 0.42, "Ti126": 2.08, "N138": -1.1}, "gap_eV": {"r²SCAN+rVV10": 1.24, "HSE06-D3(BJ)": 2.12}, "dipole_e_Å": 0.95}, {"state": "the surface after the step", "is": "a minimum", "lengths_Å": {"Ti126–O115": 1.89}, "bonded_neighbours_Å": {"O115": "Ti103 1.83, Ti126 1.89", "Ti126": "N147 1.88, O115 1.89, O116 1.90, C128 2.38, C129 2.38, C130 2.40, C127 2.40, C131 2.41"}, "bader_charges_e": {"O115": -1.16, "Ti126": 2.09}, "gap_eV": {"r²SCAN+rVV10": 1.34, "HSE06-D3(BJ)": 2.23}, "band_edges_from_the_vacuum_eV": {"r²SCAN+rVV10": {"highest_filled": -5.45, "lowest_empty": -4.12}, "HSE06-D3(BJ)": {"highest_filled": -5.97, "lowest_empty": -3.75}}, "dipole_e_Å": 0.56}, {"state": "the leaving gas", "is": "a molecule of C₂H₇N", "lengths_Å": {"H123–N138": 1.01}, "bonded_neighbours_Å": {"H123": "N138 1.01", "N138": "H123 1.01, C137 1.45, C139 1.45"}, "bader_charges_e": {"H123": 0.34, "N138": -1.03}, "homo_lumo_gap_eV": {"r²SCAN+rVV10": 5.15, "HSE06-D3(BJ)": 5.61}}]}, "structures": {"about": "Positions in Å of the reacting groups and the atoms that hold them, with the vacuum along +z. The slab is periodic in its plane, so two bonded atoms may be printed a cell apart. The minima and saddles are r²SCAN+rVV10's.", "the path's start": "Ti103 3.77 6.08 15.54; O115 3.70 4.98 16.98; H123 3.12 4.90 17.80; Ti126 0.80 5.50 18.98; C137 2.13 2.98 19.16; N138 2.40 4.41 19.32; C139 3.59 4.56 20.15; H140 3.01 2.47 18.77; H141 1.30 2.79 18.48; H142 1.88 2.53 20.13; H143 3.43 4.09 21.13; H144 3.86 5.60 20.30; H145 4.44 4.05 19.69", "the path's end": "Ti103 3.72 6.09 15.59; O115 3.23 5.13 17.00; H123 3.81 3.92 18.44; Ti126 1.64 5.27 18.52; C137 2.88 2.35 19.29; N138 3.29 3.77 19.30; C139 4.25 4.01 20.38; H140 3.74 1.71 19.09; H141 2.12 2.18 18.53; H142 2.47 2.09 20.26; H143 3.76 3.96 21.35; H144 4.70 5.00 20.26; H145 5.05 3.26 20.37"}, "notes_on_the_results": {"doubts": ["Another proposed path, which might be lower, came to nothing in DFT. The path has a hump, at which no saddle was found."]}, "run_times": ["search for the lowest product with the learned potential PET-MAD and D3(BJ), 2 runs (154 to 164 atoms): 776 to 1,179 s each on 16 vCPUs (AMD EPYC).", "first guesses at the step's saddles with the learned potential PET-MAD and D3(BJ), 2 runs (154 to 164 atoms): 837 to 1,338 s each on 16 vCPUs (AMD EPYC).", "relaxations with a learned potential, and not DFT, 2 runs (144 to 154 atoms): 10 to 53 s each on one shared H100.", "checks of the proposed structures with the learned potential PET-MAD and D3(BJ), 3 runs (154 to 164 atoms): 111 to 351 s each on 8 vCPUs (AMD EPYC, Intel Xeon).", "r²SCAN+rVV10 relaxation in our DFT code, with the learned potential PET-MAD choosing the steps, 12 runs (126 to 154 atoms): 74 to 1,404 s each on 16 vCPUs (AMD EPYC, Intel Xeon).", "r²SCAN+rVV10 single point in our DFT code, with a search for lower electronic states, 14 runs (126 to 154 atoms): 214 to 1,710 s each on 16 vCPUs (AMD EPYC, AMD EPYC 9755, Intel Xeon, Intel Xeon Platinum 8488C).", "r²SCAN+rVV10 relaxation of a molecule in our DFT code, with the learned potential PET-MAD choosing the steps (38 atoms): 143 s on 16 vCPUs (Intel Xeon).", "r²SCAN+rVV10 single point of a molecule in our DFT code, with a search for lower electronic states (38 atoms): 115 s on 16 vCPUs (Intel Xeon).", "search for the step's paths with the learned potential PET-MAD and D3(BJ) (154 atoms): 9,581 s on 16 vCPUs (Intel Xeon).", "searches for saddles and their ends with a learned potential, and not DFT, 3 runs (154 atoms): 49 to 468 s each on one shared H100.", "turning groups about their bonds, with no energies: 3 s on 4 vCPUs (Intel Xeon).", "r²SCAN+rVV10 search for saddles and their ends in our DFT code, with the learned potential PET-MAD choosing the steps (154 atoms): 8,696 s on 16 vCPUs (AMD EPYC).", "r²SCAN+rVV10 relaxation of a molecule in our DFT code, with the learned potential PET-MAD choosing the steps, 2 runs (10 atoms): 29 to 34 s each on 8 vCPUs (AMD EPYC).", "r²SCAN+rVV10 single point of a molecule in our DFT code, with a search for lower electronic states, 2 runs (10 atoms): 22 to 32 s each on 8 vCPUs (AMD EPYC).", "rev-vdW-DF2 single point in our DFT code, with a search for lower electronic states, 2 runs (144 to 154 atoms): 220 to 315 s each on 16 vCPUs (AMD EPYC, Intel Xeon 6975P-C).", "RPBE single point in our DFT code, with a search for lower electronic states, 2 runs (144 to 154 atoms): 188 to 385 s each on 16 vCPUs (AMD EPYC, Intel Xeon).", "HSE06-D3(BJ) single point in our DFT code, with a search for lower electronic states, 2 runs (144 to 154 atoms): 39 to 41 s each on one H100.", "rev-vdW-DF2 single point of a molecule in our DFT code, with a search for lower electronic states (10 atoms): 16 s on 8 vCPUs (AMD EPYC).", "RPBE single point of a molecule in our DFT code, with a search for lower electronic states (10 atoms): 7 s on 8 vCPUs (AMD EPYC).", "HSE06-D3(BJ) single point of a molecule in our DFT code, with a search for lower electronic states (10 atoms): 19 s on 8 vCPUs (AMD EPYC).", "ωB97M-V single point of a molecule in our DFT code, with a search for lower electronic states (10 atoms): 49 s on 8 vCPUs (AMD EPYC).", "ωB97M-V single point in our DFT code, with a search for lower electronic states (154 atoms): 128 s on one H100.", "rev-vdW-DF2 single points on 2 structures in our DFT code, with a search for lower electronic states (154 atoms): 315 s on 16 vCPUs (AMD EPYC).", "RPBE single points on 2 structures in our DFT code, with a search for lower electronic states (154 atoms): 281 s on 16 vCPUs (AMD EPYC).", "HSE06-D3(BJ) single points on 2 structures in our DFT code, with a search for lower electronic states (154 atoms): 78 s on one H100.", "ωB97M-V single points on 2 structures in our DFT code, with a search for lower electronic states (154 atoms): 273 s on one H100.", "r²SCAN+rVV10 force constants by finite differences in our DFT code, 3 runs (144 to 154 atoms): 745 to 5,602 s each on 16 vCPUs (AMD EPYC 9755, Intel Xeon).", "r²SCAN+rVV10 force constants by finite differences in our DFT code (10 atoms): 170 s on 8 vCPUs (AMD EPYC)."]}